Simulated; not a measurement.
{"formula": "Ca2YbSbBr3", "space_group": "P4/mmm", "property": "band gap", "method": {"name": "HSE06, without phonons or spin–orbit coupling, but for the values that name the coupling", "program": "dft", "known_error": "In our tests on two compounds of divalent ytterbium, HSE06's gap without spin–orbit coupling was 0.3 and 0.85 eV narrower than the measured one."}, "notes": ["The change that spin–orbit coupling makes to the gap is from HSE06 made self-consistent with it.", "HSE06 puts ytterbium's filled 4f levels too high, so a gap that starts from them is too narrow, and far too narrow with the coupling.", "The remaining notes are on the crystal's structure and ground state.", "r²SCAN binds trivalent Yb too weakly, by about 0.6 eV for each Yb atom beyond its usual error, and divalent YbCl₂ by 0.4, in our tests against measurement.", "r²SCAN puts ytterbium's filled 4f states too high, so the real gap may be much wider than r²SCAN's."], "values": {"band_gap_eV": 1.85, "gap_type": "direct", "valence_top_at": "Γ", "conduction_bottom_at": "Γ", "least_direct_gap_eV": 1.85, "band_gap_with_spin_orbit_eV": 1.57, "least_direct_gap_with_spin_orbit_eV": 1.57}, "structure": {"cell": {"a": 6.04, "c": 6.047}, "sites": [["Ca", "2e", 0, 0.5, 0.5], ["Yb", "1a", 0, 0, 0], ["Sb", "1b", 0, 0, 0.5], ["Br", "1d", 0.5, 0.5, 0.5], ["Br", "2f", 0, 0.5, 0]], "relaxed_in": "r²SCAN+rVV10", "starting_structure": "a calculated one from the Open Quantum Materials Database"}, "ground_state": {"method": "r²SCAN+rVV10", "program": "dft", "energy_above_hull_meV_per_atom": 20, "band_gap_eV": 0.29, "band_gap_with_spin_orbit_eV": 0.0, "magnetic_order": "none"}, "notes_on_the_results": {"notes": ["The remaining notes are on the crystal's structure and ground state.", "Spin–orbit coupling takes the ground state's density of states at the Fermi level from 0.00 to 1.68 per eV per atom."]}, "run_times": {"this_property": ["HSE06 single point with band energies, 2 runs (7 atoms): 1.9 min (54 k-points, bands at 8 k-points) and 2.2 min (5×5×5 k-mesh, bands at 7 k-points) on 16 vCPUs (Intel Xeon).", "HSE06+SOC single point (7 atoms, 54 k-points): 3.3 min on 16 vCPUs (Intel Xeon).", "Together these used 2.0 vCPU-hours."]}}